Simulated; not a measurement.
{"formula": "C21H16O3", "space_group": "P2_1", "property": "orbital make-up of the electronic states", "method": {"name": "r²SCAN+rVV10, with Löwdin's projections of the states", "program": "our DFT code", "known_error": "In our tests on 61 crystals, our DFT code and VASP agreed within 0.05 eV on a centre and 1 point on a share nine times in ten, but another choice of orbitals often changes a share by 10 to 60% of itself, and typically moves a centre by 0.1 eV, or by 0.3 for an early metal's d and 0.7 for a metal's p."}, "notes": ["Our DFT code projects the states on free atoms' orbitals, made orthogonal by Löwdin's method, and our own script averages over energy, so counts and shares are approximate.", "A shell's centre is the mean energy of the middle 80% of its filled states, over all its element's atoms, and its marks are the means around their 10% and 90% points. Its count includes its share of the bonds, so a formally empty shell has one too.", "What a shell has below the lowest energy that is counted, as in the 2s bands of N, O and F, is left out, so its count can be short.", "Energies are from the valence-band top, and states are counted down to −12 eV. A shell may have gaps between its marks, so its centre is a mean and needn't be a level. Weight in a distant band can pull a mark far out, and the centre too.", "The shares of the highest filled and the lowest empty state are means over any states that are degenerate with them. Those within 0.3 eV can differ, since a flatter band nearby can outweigh that state.", "The rest of the states lies in shells that aren't named, such as most elements' outer s, or in no orbital, as between the atoms.", "The remaining notes are on the crystal's structure and ground state.", "In a crystal of molecules, the gap in r²SCAN+rVV10 was typically 35 to 45% narrower than by G₀W₀ in our tests."], "values": {"filled_shells": {"C 2p": {"electrons_per_atom": 2.8, "centre_eV": -4.72, "lower_mark_eV": -9.4, "upper_mark_eV": -1.0}, "H 1s": {"electrons_per_atom": 0.7, "centre_eV": -5.51, "lower_mark_eV": -9.6, "upper_mark_eV": -2.7}, "O 2p": {"electrons_per_atom": 4.5, "centre_eV": -3.73, "lower_mark_eV": -7.6, "upper_mark_eV": -0.8}}, "shares_within_0.3_eV_of_the_valence_band_top_percent": {"C 2p": 94, "O 2p": 5, "the rest": 1}, "shares_within_0.3_eV_of_the_conduction_band_bottom_percent": {"C 2p": 81, "O 2p": 15, "H 1s": 1, "the rest": 4}, "shares_of_the_highest_filled_state_percent": {"C 2p": 94, "O 2p": 5, "the rest": 1}, "shares_of_the_lowest_empty_state_percent": {"C 2p": 84, "O 2p": 12, "H 1s": 1, "the rest": 4}}, "structure": {"cell": {"a": 5.618, "b": 10.519, "c": 12.014, "beta": 94.48}, "sites": [["C", "2a", 0.0009, 0, 0.0858], ["C", "2a", 0.0115, 0.8333, 0.297], ["C", "2a", 0.0198, 0.1028, 0.1742], ["C", "2a", 0.0252, 0.7608, 0.3921], ["C", "2a", 0.0718, 0.057, 0.9743], ["C", "2a", 0.0744, 0.3127, 0.3178], ["C", "2a", 0.1377, 0.794, 0.7474], ["C", "2a", 0.165, 0.6903, 0.8186], ["C", "2a", 0.1626, 0.8832, 0.1065], ["C", "2a", 0.1783, 0.8163, 0.2156], ["C", "2a", 0.2099, 0.6701, 0.4131], ["C", "2a", 0.227, 0.5916, 0.5091], ["C", "2a", 0.2318, 0.1215, 0.2409], ["C", "2a", 0.2514, 0.4481, 0.9475], ["C", "2a", 0.2518, 0.4287, 0.073], ["C", "2a", 0.2586, 0.2252, 0.3126], ["C", "2a", 0.3615, 0.7294, 0.2347], ["C", "2a", 0.3841, 0.6568, 0.3333], ["C", "2a", 0.411, 0.5056, 0.5256], ["C", "2a", 0.4141, 0.9946, 0.5519], ["C", "2a", 0.4276, 0.0685, 0.6464], ["H", "2a", 0.1071, 0.2712, 0.5475], ["H", "2a", 0.0979, 0.3956, 0.3712], ["H", "2a", 0.1309, 0.4022, 0.7172], ["H", "2a", 0.0933, 0.6004, 0.5691], ["H", "2a", 0.1959, 0.3334, 0.0948], ["H", "2a", 0.2827, 0.8614, 0.7454], ["H", "2a", 0.2888, 0.3591, 0.9062], ["H", "2a", 0.3288, 0.6824, 0.8718], ["H", "2a", 0.2698, 0.927, 0.5361], ["H", "2a", 0.2942, 0.062, 0.7068], ["H", "2a", 0.3791, 0.0555, 0.2362], ["H", "2a", 0.3869, 0.5174, 0.9295], ["H", "2a", 0.425, 0.238, 0.3634], ["H", "2a", 0.423, 0.4518, 0.117], ["H", "2a", 0.4247, 0.4453, 0.5991], ["H", "2a", 0.4867, 0.7143, 0.1716], ["O", "2a", 0.0775, 0.5178, 0.1104], ["O", "2a", 0.2367, 0.1278, 0.9619], ["O", "2a", 0.2677, 0.8419, 0.029]], "relaxed_in": "r²SCAN+rVV10", "starting_structure": "a measured one from the Crystallography Open Database"}, "ground_state": {"method": "r²SCAN+rVV10", "program": "our DFT code", "energy_above_hull_meV_per_atom": 189, "magnetic_order": "none"}, "run_times": {"this_property": ["Our DFT code, r²SCAN+rVV10 single point with density of states (80 atoms, 45 k-points, 300-point k-mesh for the density of states): 3.5 min on 16 vCPUs (AMD EPYC)."]}}